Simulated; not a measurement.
{"formula": "CaGaGe", "space_group": "P6_3/mmc", "property": "surface energy and work function", "of": {"face": "(0 0 0 1)", "termination": "half a plane of Ca, with Ge at 1.95 Å beneath it as cut"}, "method": {"name": "r²SCAN on a slab", "program": "dft", "known_error": "In our r²SCAN tests, work functions were 0.2 eV too low on average and up to 0.7 (37 faces of 16 crystals), and five elements' mean surface energies within 21% of measurement; compounds' are untested."}, "notes": ["The surface stress is rough: in our test on one face of a metal, it went from 0.8 to 1.9 N/m with the mesh and the thickness.", "The cut leaves half of one plane on each side, and a face that ends in a whole plane can have very different values.", "The cut breaks 19.8 Ca–Ge (3.10 Å) bonds per nm², besides 19.8 Ca–Ga (3.59 Å) contacts, for the two new faces together.", "The slab is bare and stoichiometric. A learned potential (PET-OMat) chose its cut and starting positions, from which r²SCAN relaxed it. A reconstruction may have been missed, and no other thickness was tried."], "caution": "Some of these results are doubtful; see the notes after them.", "values": {"surface_energy_J_per_m2": 0.96, "work_function_eV": null, "tensile_surface_stress_averaged_over_directions_N_per_m": -0.5, "outer_atoms_move_out_from_slab_middle_A": {"Ca": -0.38}}, "structure": {"cell": {"a": 4.186, "c": 17.503}, "sites": [["Ca", "2a", 0, 0, 0], ["Ca", "2b", 0, 0, 0.25], ["Ga", "4f", "1/3", "2/3", 0.152], ["Ge", "4f", "1/3", "2/3", 0.6113]], "relaxed_in": "r²SCAN", "starting_structure": "a measured one from the Crystallography Open Database", "slab": {"atoms": 24, "thickness_A": 17.5, "surface_cell": {"a": 4.19, "b": 7.25, "gamma": 90.0}}}, "ground_state": {"method": "r²SCAN", "program": "dft", "energy_above_hull_meV_per_atom": 0, "magnetic_order": "none"}, "notes_on_the_results": {"notes": ["The crystal has next to no gap, but the slab has one of 0.24 eV, and its Fermi level is taken at the middle of that. So its levels are unreliable, and aren't given as values.", "Another cut of this face gives 0.9 J/m², as the mean of its two sides.", "The remaining notes are on the crystal's structure and ground state.", "Learned potentials relaxed some other structures of this formula and put them higher, and DFT didn't calculate them, so one may still be lower."]}, "run_times": {"this_property": ["The learned potential PET-OMat, first guess at the structure, which DFT may not use (12 atoms): 7 s on 4 vCPUs (AMD EPYC).", "The learned potential PET-OMat, screening and relaxations of candidate slabs, 3 runs (at most 112 atoms): from 31 s (1 face) to 5.2 min (14 faces) on 16 vCPUs (AMD EPYC), summing to 6.5 min.", "r²SCAN relaxation in a fixed cell, 5 runs (cell with vacuum): from 15 s (12 atoms, 81 k-points, 5 steps) to 1.9 min (48 atoms, 18 k-points, 6 steps) on 16 vCPUs (AMD EPYC), summing to 5.0 min.", "r²SCAN single point, 7 runs: from 39 s (24 atoms, 416 k-points) to 1.9 min (36 atoms, 52 k-points, cell with vacuum) on 16 vCPUs (AMD EPYC), summing to 7.3 min.", "r²SCAN single point, 2 runs (12 atoms): 28 s (676 k-points) and 40 s (169 k-points, cell with vacuum) on 4 vCPUs (AMD EPYC).", "r²SCAN single point with band energies (24 atoms, 104 k-points, bands at 26 k-points, cell with vacuum): 59 s on 16 vCPUs (AMD EPYC).", "Together these used 5.4 vCPU-hours.", "These runs were for 5 cuts of its faces together."]}}